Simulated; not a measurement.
{"material": "amorphous Al₀.₈Ge₀.₂O₁.₆ on 4H-SiC", "family": "amorphous insulators on GaN and silicon carbide", "design": {"channel": "4H-SiC", "host": "Al", "guest": "Ge", "share": 0.2, "nitrogen": 0}, "what": "one periodic stack of amorphous Al₀.₈Ge₀.₂O₁.₆ and 4H-SiC(0001), with two interfaces", "formula": "Al36C120Ge9H24O84Si120", "method": "Quenched from the melt with the learned potential PET-MAD, and partly relaxed in r²SCAN with the channel's inner planes held. The barriers use this stack's line-up, HSE06 edges for the channel, and dielectric-dependent PBE0 edges for the vibrating glass. The channel is two mirrored halves, whose backs are capped with hydrogen and face each other across a gap.", "check_against_measurements": {"summary": "Barriers for holes were compared with 18 photoemission values from three groups, mostly of simple oxides on GaN. A change of insulator within one group's values was 0.63 eV off, against 1.03 eV for predicting no change, but among the metal oxides alone it was hardly better than predicting no change. Barriers for electrons failed the same check (1.6 eV off, no better than no change), and oxynitrides, the interface's own dipole and the other properties are unchecked.", "properties": {"barrier for holes": {"bar": "missed, with an error in a change of 0.63 eV, where 0.5 was allowed and predicting no change gives 1.03", "least_change_taken_as_resolved": "0.65 eV"}}, "failed": {"barrier for electrons": "an error in a change of 1.63 eV, against a bar of 0.50 and 1.60 for predicting no change"}}, "known_limit": "Against 12 measured cases on GaN and SiC, ten of this method's conduction edges were within about 0.8 eV, as often high as low. MgO's was about 3 eV too low, and that of an oxide of Al and Ti 1.5 eV too high. So a change in the barrier for electrons between insulators was no better than predicting none.", "caveats": ["By our own rule, a cell is partly crystallised if its cations' strongest Bragg peak is over half a perfect crystal's. Glassy ones have 0.15 to 0.4 of it, and some lie between.", "The hybrid's gaps of these glasses can miss those of real films by about 2 eV either way. Silica's is 9.9 eV against a measured 8.9 (Afanas'ev and Stesmans, 2000), and MgO's barriers on GaN are 2.3 eV for holes and 0.1 for electrons, against a measured 1.2 and 2.8 (Supardan and colleagues, 2019)."], "against_photoemission": "This very pair wasn't compared. In the check's Al₂O₃ on 4H-SiC, the insulator's conduction edge over the channel's valence edge is 0.82 eV below one group's measured value, and the barrier for holes is 0.71 eV above one group's measured value. This design may miss by another amount.", "quench_ps": 14.1, "partly_crystallised": false, "strongest_bragg_peak_of_the_cations": 0.215, "barriers_ev": {"electrons": 0.304, "holes": 3.354}, "r2scan_gap_at_one_k_point_ev": 1.61, "largest_force_left_ev_angstrom": 0.552, "structure_from_learned_potential": {"lattice_angstrom": [[9.228, 5.328, 0.0], [-9.228, 5.328, 0.0], [0.0, 0.0, 45.66]], "sites_fractional": [["Si", 0.0015, 0.499, 0.5989], ["Si", 0.1642, 0.8336, 0.6005], ["Si", 0.0038, 0.0095, 0.6007], ["Si", 0.1778, 0.3374, 0.6006], ["Si", 0.3382, 0.6691, 0.5979], ["Si", 0.3342, 0.167, 0.6002], ["Si", 0.5021, 0.5018, 0.6008], ["Si", 0.6653, 0.8377, 0.6005], ["Si", 0.4993, 0.9975, 0.5996], ["Si", 0.6681, 0.3345, 0.6004], ["Si", 0.8347, 0.6685, 0.5998], ["Si", 0.831, 0.1657, 0.6016], ["C", 0.1675, 0.6679, 0.5865], ["C", 0.3321, 0.9989, 0.5867], ["C", 0.1706, 0.1702, 0.5853], ["C", 0.338, 0.5025, 0.5854], ["C", 0.5012, 0.8349, 0.5845], ["C", 0.5024, 0.3352, 0.587], ["C", 0.6681, 0.6691, 0.5872], ["C", 0.8337, 0.0025, 0.5869], ["C", 0.6669, 0.168, 0.5868], ["C", 0.8347, 0.501, 0.5857], ["C", 0.9997, 0.8368, 0.587], ["C", 0.0029, 0.3318, 0.5877], ["Si", 0.1667, 0.6672, 0.5449], ["Si", 0.3327, 0.9995, 0.5453], ["Si", 0.1672, 0.1673, 0.5449], ["Si", 0.3343, 0.4999, 0.5447], ["Si", 0.5004, 0.8337, 0.5444], ["Si", 0.5003, 0.3337, 0.5454], ["Si", 0.6667, 0.6671, 0.5454], ["Si", 0.8333, 0.0007, 0.5455], ["Si", 0.6668, 0.1669, 0.5453], ["Si", 0.8332, 0.5, 0.5448], ["Si", 0.9999, 0.8342, 0.5454], ["Si", 0.0004, 0.3323, 0.5456], ["C", 0.1667, 0.5, 0.5314], ["C", 0.3333, 0.8333, 0.5314], ["C", 0.1667, 1.0, 0.5314], ["C", 0.3333, 0.3333, 0.5314], ["C", 0.5, 0.6667, 0.5314], ["C", 0.5, 0.1667, 0.5314], ["C", 0.6667, 0.5, 0.5314], ["C", 0.8333, 0.8333, 0.5314], ["C", 0.6667, 1.0, 0.5314], ["C", 0.8333, 0.3333, 0.5314], ["C", 0.0, 0.6667, 0.5314], ["C", 0.0, 0.1667, 0.5314], ["Si", 0.1667, 0.5, 0.4899], ["Si", 0.3333, 0.8333, 0.4899], ["Si", 0.1667, 1.0, 0.4899], ["Si", 0.3333, 0.3333, 0.4899], ["Si", 0.5, 0.6667, 0.4899], ["Si", 0.5, 0.1667, 0.4899], ["Si", 0.6667, 0.5, 0.4899], ["Si", 0.8333, 0.8333, 0.4899], ["Si", 0.6667, 1.0, 0.4899], ["Si", 0.8333, 0.3333, 0.4899], ["Si", 0.0, 0.6667, 0.4899], ["Si", 0.0, 0.1667, 0.4899], ["C", 0.1667, 0.6667, 0.4761], ["C", 0.3333, 0.0, 0.4761], ["C", 0.1667, 0.1667, 0.4761], ["C", 0.3333, 0.5, 0.4761], ["C", 0.5, 0.8333, 0.4761], ["C", 0.5, 0.3333, 0.4761], ["C", 0.6667, 0.6667, 0.4761], ["C", 0.8333, 0.0, 0.4761], ["C", 0.6667, 0.1667, 0.4761], ["C", 0.8333, 0.5, 0.4761], ["C", 0.0, 0.8333, 0.4761], ["C", 0.0, 0.3333, 0.4761], ["Si", 0.1667, 0.6667, 0.4347], ["Si", 0.3333, 0.0, 0.4347], ["Si", 0.1667, 0.1667, 0.4347], ["Si", 0.3333, 0.5, 0.4347], ["Si", 0.5, 0.8333, 0.4347], ["Si", 0.5, 0.3333, 0.4347], ["Si", 0.6667, 0.6667, 0.4347], ["Si", 0.8333, 0.0, 0.4347], ["Si", 0.6667, 0.1667, 0.4347], ["Si", 0.8333, 0.5, 0.4347], ["Si", 0.0, 0.8333, 0.4347], ["Si", 0.0, 0.3333, 0.4347], ["C", 1.0, 0.5, 0.4211], ["C", 0.1667, 0.8333, 0.4211], ["C", 0.0, 0.0, 0.4211], ["C", 0.1667, 0.3333, 0.4211], ["C", 0.3333, 0.6667, 0.4211], ["C", 0.3333, 0.1667, 0.4211], ["C", 0.5, 0.5, 0.4211], ["C", 0.6667, 0.8333, 0.4211], ["C", 0.5, 1.0, 0.4211], ["C", 0.6667, 0.3333, 0.4211], ["C", 0.8333, 0.6667, 0.4211], ["C", 0.8333, 0.1667, 0.4211], ["Si", 1.0, 0.5, 0.3796], ["Si", 0.1667, 0.8333, 0.3796], ["Si", 0.0, 0.0, 0.3796], ["Si", 0.1667, 0.3333, 0.3796], ["Si", 0.3333, 0.6667, 0.3796], ["Si", 0.3333, 0.1667, 0.3796], ["Si", 0.5, 0.5, 0.3796], ["Si", 0.6667, 0.8333, 0.3796], ["Si", 0.5, 1.0, 0.3796], ["Si", 0.6667, 0.3333, 0.3796], ["Si", 0.8333, 0.6667, 0.3796], ["Si", 0.8333, 0.1667, 0.3796], ["C", 0.1667, 0.6667, 0.3658], ["C", 0.3333, 0.0, 0.3658], ["C", 0.1667, 0.1667, 0.3658], ["C", 0.3333, 0.5, 0.3658], ["C", 0.5, 0.8333, 0.3658], ["C", 0.5, 0.3333, 0.3658], ["C", 0.6667, 0.6667, 0.3658], ["C", 0.8333, 0.0, 0.3658], ["C", 0.6667, 0.1667, 0.3658], ["C", 0.8333, 0.5, 0.3658], ["C", 0.0, 0.8333, 0.3658], ["C", 0.0, 0.3333, 0.3658], ["H", 0.1667, 0.6667, 0.3424], ["H", 0.3333, 0.0, 0.3424], ["H", 0.1667, 0.1667, 0.3424], ["H", 0.3333, 0.5, 0.3424], ["H", 0.5, 0.8333, 0.3424], ["H", 0.5, 0.3333, 0.3424], ["H", 0.6667, 0.6667, 0.3424], ["H", 0.8333, 0.0, 0.3424], ["H", 0.6667, 0.1667, 0.3424], ["H", 0.8333, 0.5, 0.3424], ["H", 0.0, 0.8333, 0.3424], ["H", 0.0, 0.3333, 0.3424], ["Si", 0.9976, 0.5052, 0.9989], ["Si", 0.1775, 0.8352, 0.9973], ["Si", 0.006, 0.0079, 0.9968], ["Si", 0.1646, 0.3409, 0.9972], ["Si", 0.3428, 0.6722, 0.9991], ["Si", 0.3329, 0.167, 0.9993], ["Si", 0.5009, 0.5032, 0.9997], ["Si", 0.6722, 0.84, 0.0004], ["Si", 0.503, 0.0081, 0.0017], ["Si", 0.669, 0.3429, 0.0026], ["Si", 0.8331, 0.6701, 0.9997], ["Si", 0.8299, 0.1712, 0.9981], ["C", 0.1708, 0.6675, 0.0122], ["C", 0.333, 0.001, 0.0146], ["C", 0.168, 0.1736, 0.0124], ["C", 0.3338, 0.5032, 0.0133], ["C", 0.5035, 0.8393, 0.0142], ["C", 0.4989, 0.3361, 0.014], ["C", 0.6688, 0.6704, 0.0145], ["C", 0.8391, 0.0073, 0.0126], ["C", 0.6685, 0.1738, 0.0151], ["C", 0.8361, 0.5072, 0.0151], ["C", 0.0062, 0.8379, 0.0109], ["C", 0.9976, 0.3377, 0.0126], ["Si", 0.1676, 0.6667, 0.0543], ["Si", 0.3325, 0.9996, 0.0551], ["Si", 0.1664, 0.168, 0.054], ["Si", 0.333, 0.5003, 0.0545], ["Si", 0.5003, 0.8339, 0.0551], ["Si", 0.4992, 0.3336, 0.0551], ["Si", 0.6671, 0.6671, 0.0551], ["Si", 0.835, 0.0018, 0.0542], ["Si", 0.6673, 0.1678, 0.0555], ["Si", 0.8341, 0.5013, 0.0556], ["Si", 0.0017, 0.8347, 0.0537], ["Si", 0.9995, 0.3339, 0.0541], ["C", 0.1667, 0.5, 0.0688], ["C", 0.3333, 0.8333, 0.0688], ["C", 0.1667, 1.0, 0.0688], ["C", 0.3333, 0.3333, 0.0688], ["C", 0.5, 0.6667, 0.0688], ["C", 0.5, 0.1667, 0.0688], ["C", 0.6667, 0.5, 0.0688], ["C", 0.8333, 0.8333, 0.0688], ["C", 0.6667, 1.0, 0.0688], ["C", 0.8333, 0.3333, 0.0688], ["C", 0.0, 0.6667, 0.0688], ["C", 0.0, 0.1667, 0.0688], ["Si", 0.1667, 0.5, 0.1103], ["Si", 0.3333, 0.8333, 0.1103], ["Si", 0.1667, 1.0, 0.1103], ["Si", 0.3333, 0.3333, 0.1103], ["Si", 0.5, 0.6667, 0.1103], ["Si", 0.5, 0.1667, 0.1103], ["Si", 0.6667, 0.5, 0.1103], ["Si", 0.8333, 0.8333, 0.1103], ["Si", 0.6667, 1.0, 0.1103], ["Si", 0.8333, 0.3333, 0.1103], ["Si", 0.0, 0.6667, 0.1103], ["Si", 0.0, 0.1667, 0.1103], ["C", 0.1667, 0.6667, 0.1241], ["C", 0.3333, 0.0, 0.1241], ["C", 0.1667, 0.1667, 0.1241], ["C", 0.3333, 0.5, 0.1241], ["C", 0.5, 0.8333, 0.1241], ["C", 0.5, 0.3333, 0.1241], ["C", 0.6667, 0.6667, 0.1241], ["C", 0.8333, 0.0, 0.1241], ["C", 0.6667, 0.1667, 0.1241], ["C", 0.8333, 0.5, 0.1241], ["C", 0.0, 0.8333, 0.1241], ["C", 0.0, 0.3333, 0.1241], ["Si", 0.1667, 0.6667, 0.1654], ["Si", 0.3333, 0.0, 0.1654], ["Si", 0.1667, 0.1667, 0.1654], ["Si", 0.3333, 0.5, 0.1654], ["Si", 0.5, 0.8333, 0.1654], ["Si", 0.5, 0.3333, 0.1654], ["Si", 0.6667, 0.6667, 0.1654], ["Si", 0.8333, 0.0, 0.1654], ["Si", 0.6667, 0.1667, 0.1654], ["Si", 0.8333, 0.5, 0.1654], ["Si", 0.0, 0.8333, 0.1654], ["Si", 0.0, 0.3333, 0.1654], ["C", 1.0, 0.5, 0.1791], ["C", 0.1667, 0.8333, 0.1791], ["C", 0.0, 0.0, 0.1791], ["C", 0.1667, 0.3333, 0.1791], ["C", 0.3333, 0.6667, 0.1791], ["C", 0.3333, 0.1667, 0.1791], ["C", 0.5, 0.5, 0.1791], ["C", 0.6667, 0.8333, 0.1791], ["C", 0.5, 1.0, 0.1791], ["C", 0.6667, 0.3333, 0.1791], ["C", 0.8333, 0.6667, 0.1791], ["C", 0.8333, 0.1667, 0.1791], ["Si", 1.0, 0.5, 0.2206], ["Si", 0.1667, 0.8333, 0.2206], ["Si", 0.0, 0.0, 0.2206], ["Si", 0.1667, 0.3333, 0.2206], ["Si", 0.3333, 0.6667, 0.2206], ["Si", 0.3333, 0.1667, 0.2206], ["Si", 0.5, 0.5, 0.2206], ["Si", 0.6667, 0.8333, 0.2206], ["Si", 0.5, 1.0, 0.2206], ["Si", 0.6667, 0.3333, 0.2206], ["Si", 0.8333, 0.6667, 0.2206], ["Si", 0.8333, 0.1667, 0.2206], ["C", 0.1667, 0.6667, 0.2344], ["C", 0.3333, 0.0, 0.2344], ["C", 0.1667, 0.1667, 0.2344], ["C", 0.3333, 0.5, 0.2344], ["C", 0.5, 0.8333, 0.2344], ["C", 0.5, 0.3333, 0.2344], ["C", 0.6667, 0.6667, 0.2344], ["C", 0.8333, 0.0, 0.2344], ["C", 0.6667, 0.1667, 0.2344], ["C", 0.8333, 0.5, 0.2344], ["C", 0.0, 0.8333, 0.2344], ["C", 0.0, 0.3333, 0.2344], ["H", 0.1667, 0.6667, 0.2578], ["H", 0.3333, 0.0, 0.2578], ["H", 0.1667, 0.1667, 0.2578], ["H", 0.3333, 0.5, 0.2578], ["H", 0.5, 0.8333, 0.2578], ["H", 0.5, 0.3333, 0.2578], ["H", 0.6667, 0.6667, 0.2578], ["H", 0.8333, 0.0, 0.2578], ["H", 0.6667, 0.1667, 0.2578], ["H", 0.8333, 0.5, 0.2578], ["H", 0.0, 0.8333, 0.2578], ["H", 0.0, 0.3333, 0.2578], ["O", 0.0512, 0.5257, 0.8265], ["O", 0.8842, 0.0266, 0.8513], ["O", 0.143, 0.2259, 0.9121], ["Al", 0.7285, 0.0204, 0.8332], ["Ge", 0.8356, 0.5185, 0.9431], ["Al", 0.8774, 0.6277, 0.8649], ["Al", 0.2677, 0.7208, 0.9354], ["O", 0.2166, 0.8327, 0.9618], ["O", 0.8684, 0.3986, 0.7812], ["O", 0.0934, 0.7172, 0.6876], ["Ge", 0.9644, 0.8094, 0.7581], ["Al", 0.9853, 0.2153, 0.8568], ["O", 0.1987, 0.1755, 0.7885], ["Al", 0.2232, 0.6622, 0.6997], ["O", 0.4801, 0.6913, 0.6803], ["O", 0.3466, 0.8361, 0.6774], ["O", 0.0757, 0.4876, 0.7268], ["Al", 0.6947, 0.3426, 0.7627], ["Al", 0.1817, 0.4767, 0.8208], ["O", 0.1582, 0.24, 0.6865], ["O", 0.8534, 0.2313, 0.835], ["O", 0.0698, 0.2263, 0.7345], ["O", 0.5826, 0.164, 0.772], ["O", 0.4109, 0.0638, 0.8634], ["O", 0.6349, 0.4665, 0.7747], ["Al", 0.231, 0.0268, 0.7792], ["O", 0.604, 0.6944, 0.9138], ["O", 0.3322, 0.0675, 0.8126], ["O", 0.8365, 0.4407, 0.8653], ["O", 0.3519, 0.737, 0.7285], ["O", 0.019, 0.0422, 0.6353], ["O", 0.5862, 0.8313, 0.8411], ["Al", 0.5435, 0.7993, 0.7157], ["O", 0.4941, 0.9828, 0.6346], ["Al", 0.4237, 0.8212, 0.8244], ["Al", 0.8142, 0.0738, 0.6764], ["O", 0.0095, 0.012, 0.9612], ["O", 0.7943, 0.3492, 0.9233], ["O", 0.3634, 0.4158, 0.7499], ["Ge", 0.2737, 0.2339, 0.8309], ["O", 0.7993, 0.7407, 0.8665], ["O", 0.6485, 0.5379, 0.6917], ["Al", 0.2347, 0.9519, 0.8477], ["Al", 0.5367, 0.6769, 0.948], ["O", 0.1503, 0.3183, 0.839], ["Al", 0.3529, 0.5323, 0.6583], ["O", 0.6675, 0.8326, 0.9656], ["O", 0.6105, 0.7023, 0.7363], ["O", 0.1504, 0.3542, 0.9626], ["Al", 0.1215, 0.3709, 0.9247], ["Ge", 0.0404, 0.4831, 0.7642], ["Al", 0.35, 0.0215, 0.9417], ["O", 0.4386, 0.8437, 0.785], ["O", 0.2056, 0.5049, 0.6819], ["O", 0.6312, 0.9586, 0.6862], ["O", 0.2181, 0.351, 0.6357], ["Ge", 0.504, 0.8479, 0.6579], ["O", 0.5082, 0.0324, 0.9665], ["O", 0.7296, 0.3635, 0.7268], ["O", 0.9767, 0.2976, 0.8903], ["Al", 0.846, 0.3436, 0.6582], ["Ge", 0.0926, 0.0558, 0.926], ["O", 0.6802, 0.3579, 0.9664], ["O", 0.8221, 0.6548, 0.9639], ["Al", 0.7781, 0.7473, 0.9053], ["O", 0.3029, 0.9619, 0.7529], ["O", 0.5103, 0.5049, 0.6375], ["O", 0.5632, 0.6694, 0.7898], ["Al", 0.5337, 0.6552, 0.8283], ["O", 0.08, 0.984, 0.7417], ["Al", 0.0727, 0.7039, 0.8155], ["Al", 0.9858, 0.6426, 0.6558], ["Al", 0.6707, 0.495, 0.8131], ["Al", 0.7836, 0.527, 0.7113], ["O", 0.1431, 0.0571, 0.8506], ["O", 0.9114, 0.6636, 0.7354], ["O", 0.3717, 0.6851, 0.9626], ["O", 0.3267, 0.1458, 0.9647], ["O", 0.1371, 0.8127, 0.6364], ["O", 0.5188, 0.1546, 0.922], ["Al", 0.219, 0.8924, 0.6727], ["Al", 0.6849, 0.8296, 0.7683], ["O", 0.6539, 0.323, 0.8218], ["Ge", 0.0683, 0.0768, 0.7106], ["O", 0.1348, 0.4073, 0.7832], ["O", 0.6814, 0.3496, 0.6368], ["O", 0.5016, 0.5151, 0.9647], ["O", 0.8195, 0.1748, 0.6378], ["Al", 0.0815, 0.3466, 0.7036], ["O", 0.8347, 0.82, 0.7767], ["O", 0.9924, 0.4964, 0.635], ["O", 0.2569, 0.8114, 0.8307], ["O", 0.8466, 0.6171, 0.9095], ["O", 0.5688, 0.5228, 0.8378], ["O", 0.0782, 0.8484, 0.7906], ["O", 0.3514, 0.621, 0.827], ["O", 0.0476, 0.7941, 0.855], ["Al", 0.6692, 0.504, 0.6565], ["O", 0.7399, 0.993, 0.7935], ["O", 0.1755, 0.0237, 0.6828], ["O", 0.1816, 0.5534, 0.9184], ["O", 0.3548, 0.6678, 0.6333], ["O", 0.9042, 0.2636, 0.686], ["O", 0.8026, 0.1745, 0.9634], ["O", 0.6343, 0.9405, 0.7446], ["Al", 0.3028, 0.8048, 0.759], ["O", 0.565, 0.029, 0.8227], ["Al", 0.9619, 0.9196, 0.8633], ["Al", 0.4935, 0.036, 0.8938], ["Al", 0.197, 0.3006, 0.7638], ["Ge", 0.8123, 0.2981, 0.888], ["O", 0.1396, 0.6633, 0.7761], ["Al", 0.6588, 0.1951, 0.948], ["Ge", 0.6002, 0.0167, 0.7773], ["O", 0.3778, 0.878, 0.9145], ["O", 0.8337, 0.652, 0.6363], ["O", 0.898, 0.9933, 0.6947], ["O", 0.8618, 0.5902, 0.8219], ["O", 0.8494, 0.4944, 0.6765], ["O", 0.2121, 0.9992, 0.9164], ["O", 0.6774, 0.119, 0.881], ["Al", 0.5051, 0.1507, 0.8292], ["Al", 0.1813, 0.1589, 0.6549], ["O", 0.3257, 0.1617, 0.6354], ["Al", 0.8555, 0.3973, 0.8251], ["Al", 0.5319, 0.5475, 0.7595], ["O", 0.9845, 0.524, 0.9632], ["O", 0.9395, 0.9283, 0.9036], ["O", 0.6556, 0.8522, 0.6355]]}, "structure_after_r2scan": {"lattice_angstrom": [[9.228, 5.328, 0.0], [-9.228, 5.328, 0.0], [0.0, 0.0, 45.66]], "sites_fractional": [["Si", 0.0008, 0.4966, 0.5989], ["Si", 0.1636, 0.8309, 0.6003], ["Si", 0.0029, 0.0073, 0.6009], ["Si", 0.1758, 0.3352, 0.6004], ["Si", 0.337, 0.6673, 0.5982], ["Si", 0.3342, 0.1647, 0.6002], ["Si", 0.5007, 0.4996, 0.6005], ["Si", 0.6654, 0.8348, 0.6008], ["Si", 0.4994, 0.9955, 0.6002], ["Si", 0.6677, 0.3327, 0.6005], ["Si", 0.8346, 0.6657, 0.6002], ["Si", 0.8305, 0.1634, 0.6015], ["C", 0.167, 0.6657, 0.5866], ["C", 0.3324, 0.9969, 0.5871], ["C", 0.17, 0.1682, 0.5856], ["C", 0.3368, 0.501, 0.5857], ["C", 0.501, 0.8328, 0.5851], ["C", 0.5017, 0.3333, 0.5871], ["C", 0.6681, 0.667, 0.5876], ["C", 0.833, 0.0, 0.5872], ["C", 0.6661, 0.1661, 0.5871], ["C", 0.8346, 0.4993, 0.586], ["C", 0.9991, 0.8351, 0.5874], ["C", 0.0021, 0.3298, 0.5878], ["Si", 0.1667, 0.6667, 0.5449], ["Si", 0.3328, 0.9991, 0.5454], ["Si", 0.1672, 0.167, 0.545], ["Si", 0.3342, 0.4998, 0.5447], ["Si", 0.5004, 0.8334, 0.5446], ["Si", 0.5003, 0.3334, 0.5453], ["Si", 0.6669, 0.6668, 0.5455], ["Si", 0.8332, 0.0002, 0.5455], ["Si", 0.6665, 0.1666, 0.5454], ["Si", 0.8332, 0.4997, 0.5449], ["Si", 0.9996, 0.8339, 0.5455], ["Si", 0.0003, 0.332, 0.5455], ["C", 0.1667, 0.5, 0.5314], ["C", 0.3333, 0.8333, 0.5314], ["C", 0.1667, 1.0, 0.5314], ["C", 0.3333, 0.3333, 0.5314], ["C", 0.5, 0.6667, 0.5314], ["C", 0.5, 0.1667, 0.5314], ["C", 0.6667, 0.5, 0.5314], ["C", 0.8333, 0.8333, 0.5314], ["C", 0.6667, 1.0, 0.5314], ["C", 0.8333, 0.3333, 0.5314], ["C", 0.0, 0.6667, 0.5314], ["C", 0.0, 0.1667, 0.5314], ["Si", 0.1667, 0.5, 0.4899], ["Si", 0.3333, 0.8333, 0.4899], ["Si", 0.1667, 1.0, 0.4899], ["Si", 0.3333, 0.3333, 0.4899], ["Si", 0.5, 0.6667, 0.4899], ["Si", 0.5, 0.1667, 0.4899], ["Si", 0.6667, 0.5, 0.4899], ["Si", 0.8333, 0.8333, 0.4899], ["Si", 0.6667, 1.0, 0.4899], ["Si", 0.8333, 0.3333, 0.4899], ["Si", 0.0, 0.6667, 0.4899], ["Si", 0.0, 0.1667, 0.4899], ["C", 0.1667, 0.6667, 0.4761], ["C", 0.3333, 0.0, 0.4761], ["C", 0.1667, 0.1667, 0.4761], ["C", 0.3333, 0.5, 0.4761], ["C", 0.5, 0.8333, 0.4761], ["C", 0.5, 0.3333, 0.4761], ["C", 0.6667, 0.6667, 0.4761], ["C", 0.8333, 0.0, 0.4761], ["C", 0.6667, 0.1667, 0.4761], ["C", 0.8333, 0.5, 0.4761], ["C", 0.0, 0.8333, 0.4761], ["C", 0.0, 0.3333, 0.4761], ["Si", 0.1667, 0.6667, 0.4347], ["Si", 0.3333, 0.0, 0.4347], ["Si", 0.1667, 0.1667, 0.4347], ["Si", 0.3333, 0.5, 0.4347], ["Si", 0.5, 0.8333, 0.4347], ["Si", 0.5, 0.3333, 0.4347], ["Si", 0.6667, 0.6667, 0.4347], ["Si", 0.8333, 0.0, 0.4347], ["Si", 0.6667, 0.1667, 0.4347], ["Si", 0.8333, 0.5, 0.4347], ["Si", 0.0, 0.8333, 0.4347], ["Si", 0.0, 0.3333, 0.4347], ["C", 1.0, 0.5, 0.4211], ["C", 0.1667, 0.8333, 0.4211], ["C", 0.0, 0.0, 0.4211], ["C", 0.1667, 0.3333, 0.4211], ["C", 0.3333, 0.6667, 0.4211], ["C", 0.3333, 0.1667, 0.4211], ["C", 0.5, 0.5, 0.4211], ["C", 0.6667, 0.8333, 0.4211], ["C", 0.5, 1.0, 0.4211], ["C", 0.6667, 0.3333, 0.4211], ["C", 0.8333, 0.6667, 0.4211], ["C", 0.8333, 0.1667, 0.4211], ["Si", 1.0, 0.5, 0.3796], ["Si", 0.1667, 0.8333, 0.3796], ["Si", 0.0, 0.0, 0.3796], ["Si", 0.1667, 0.3333, 0.3796], ["Si", 0.3333, 0.6667, 0.3796], ["Si", 0.3333, 0.1667, 0.3796], ["Si", 0.5, 0.5, 0.3796], ["Si", 0.6667, 0.8333, 0.3796], ["Si", 0.5, 1.0, 0.3796], ["Si", 0.6667, 0.3333, 0.3796], ["Si", 0.8333, 0.6667, 0.3796], ["Si", 0.8333, 0.1667, 0.3796], ["C", 0.1667, 0.6667, 0.3658], ["C", 0.3333, 0.0, 0.3658], ["C", 0.1667, 0.1667, 0.3658], ["C", 0.3333, 0.5, 0.3658], ["C", 0.5, 0.8333, 0.3658], ["C", 0.5, 0.3333, 0.3658], ["C", 0.6667, 0.6667, 0.3658], ["C", 0.8333, 0.0, 0.3658], ["C", 0.6667, 0.1667, 0.3658], ["C", 0.8333, 0.5, 0.3658], ["C", 0.0, 0.8333, 0.3658], ["C", 0.0, 0.3333, 0.3658], ["H", 0.1667, 0.6667, 0.3424], ["H", 0.3333, 0.0, 0.3424], ["H", 0.1667, 0.1667, 0.3424], ["H", 0.3333, 0.5, 0.3424], ["H", 0.5, 0.8333, 0.3424], ["H", 0.5, 0.3333, 0.3424], ["H", 0.6667, 0.6667, 0.3424], ["H", 0.8333, 0.0, 0.3424], ["H", 0.6667, 0.1667, 0.3424], ["H", 0.8333, 0.5, 0.3424], ["H", 0.0, 0.8333, 0.3424], ["H", 0.0, 0.3333, 0.3424], ["Si", 0.9948, 0.4997, 0.9995], ["Si", 0.173, 0.8294, 0.9977], ["Si", 0.0027, 0.0012, 0.9973], ["Si", 0.162, 0.3344, 0.9978], ["Si", 0.3383, 0.6669, 0.0001], ["Si", 0.328, 0.1599, 0.9985], ["Si", 0.4977, 0.4985, 0.0002], ["Si", 0.6684, 0.8342, 0.0005], ["Si", 0.4986, 0.0009, 0.0023], ["Si", 0.6646, 0.3363, 0.0033], ["Si", 0.8293, 0.665, 0.0003], ["Si", 0.8273, 0.165, 0.9989], ["C", 0.1673, 0.6631, 0.0123], ["C", 0.3297, 0.9962, 0.0143], ["C", 0.1656, 0.1681, 0.0121], ["C", 0.3305, 0.4982, 0.0134], ["C", 0.5006, 0.8343, 0.0143], ["C", 0.4944, 0.3299, 0.0134], ["C", 0.6658, 0.6661, 0.0146], ["C", 0.8362, 0.0016, 0.0125], ["C", 0.665, 0.168, 0.0151], ["C", 0.8326, 0.5017, 0.015], ["C", 0.003, 0.8326, 0.011], ["C", 0.9954, 0.3328, 0.0125], ["Si", 0.1669, 0.666, 0.0546], ["Si", 0.3318, 0.999, 0.0551], ["Si", 0.1663, 0.167, 0.0541], ["Si", 0.3325, 0.4995, 0.0548], ["Si", 0.5, 0.8332, 0.0553], ["Si", 0.4981, 0.3323, 0.055], ["Si", 0.6666, 0.6665, 0.0552], ["Si", 0.8345, 0.0006, 0.0543], ["Si", 0.6667, 0.1668, 0.0557], ["Si", 0.8334, 0.5004, 0.0557], ["Si", 0.0012, 0.8337, 0.054], ["Si", 0.9991, 0.3331, 0.0543], ["C", 0.1667, 0.5, 0.0688], ["C", 0.3333, 0.8333, 0.0688], ["C", 0.1667, 1.0, 0.0688], ["C", 0.3333, 0.3333, 0.0688], ["C", 0.5, 0.6667, 0.0688], ["C", 0.5, 0.1667, 0.0688], ["C", 0.6667, 0.5, 0.0688], ["C", 0.8333, 0.8333, 0.0688], ["C", 0.6667, 1.0, 0.0688], ["C", 0.8333, 0.3333, 0.0688], ["C", 0.0, 0.6667, 0.0688], ["C", 0.0, 0.1667, 0.0688], ["Si", 0.1667, 0.5, 0.1103], ["Si", 0.3333, 0.8333, 0.1103], ["Si", 0.1667, 1.0, 0.1103], ["Si", 0.3333, 0.3333, 0.1103], ["Si", 0.5, 0.6667, 0.1103], ["Si", 0.5, 0.1667, 0.1103], ["Si", 0.6667, 0.5, 0.1103], ["Si", 0.8333, 0.8333, 0.1103], ["Si", 0.6667, 1.0, 0.1103], ["Si", 0.8333, 0.3333, 0.1103], ["Si", 0.0, 0.6667, 0.1103], ["Si", 0.0, 0.1667, 0.1103], ["C", 0.1667, 0.6667, 0.1241], ["C", 0.3333, 0.0, 0.1241], ["C", 0.1667, 0.1667, 0.1241], ["C", 0.3333, 0.5, 0.1241], ["C", 0.5, 0.8333, 0.1241], ["C", 0.5, 0.3333, 0.1241], ["C", 0.6667, 0.6667, 0.1241], ["C", 0.8333, 0.0, 0.1241], ["C", 0.6667, 0.1667, 0.1241], ["C", 0.8333, 0.5, 0.1241], ["C", 0.0, 0.8333, 0.1241], ["C", 0.0, 0.3333, 0.1241], ["Si", 0.1667, 0.6667, 0.1654], ["Si", 0.3333, 0.0, 0.1654], ["Si", 0.1667, 0.1667, 0.1654], ["Si", 0.3333, 0.5, 0.1654], ["Si", 0.5, 0.8333, 0.1654], ["Si", 0.5, 0.3333, 0.1654], ["Si", 0.6667, 0.6667, 0.1654], ["Si", 0.8333, 0.0, 0.1654], ["Si", 0.6667, 0.1667, 0.1654], ["Si", 0.8333, 0.5, 0.1654], ["Si", 0.0, 0.8333, 0.1654], ["Si", 0.0, 0.3333, 0.1654], ["C", 1.0, 0.5, 0.1791], ["C", 0.1667, 0.8333, 0.1791], ["C", 0.0, 0.0, 0.1791], ["C", 0.1667, 0.3333, 0.1791], ["C", 0.3333, 0.6667, 0.1791], ["C", 0.3333, 0.1667, 0.1791], ["C", 0.5, 0.5, 0.1791], ["C", 0.6667, 0.8333, 0.1791], ["C", 0.5, 1.0, 0.1791], ["C", 0.6667, 0.3333, 0.1791], ["C", 0.8333, 0.6667, 0.1791], ["C", 0.8333, 0.1667, 0.1791], ["Si", 1.0, 0.5, 0.2206], ["Si", 0.1667, 0.8333, 0.2206], ["Si", 0.0, 0.0, 0.2206], ["Si", 0.1667, 0.3333, 0.2206], ["Si", 0.3333, 0.6667, 0.2206], ["Si", 0.3333, 0.1667, 0.2206], ["Si", 0.5, 0.5, 0.2206], ["Si", 0.6667, 0.8333, 0.2206], ["Si", 0.5, 1.0, 0.2206], ["Si", 0.6667, 0.3333, 0.2206], ["Si", 0.8333, 0.6667, 0.2206], ["Si", 0.8333, 0.1667, 0.2206], ["C", 0.1667, 0.6667, 0.2344], ["C", 0.3333, 0.0, 0.2344], ["C", 0.1667, 0.1667, 0.2344], ["C", 0.3333, 0.5, 0.2344], ["C", 0.5, 0.8333, 0.2344], ["C", 0.5, 0.3333, 0.2344], ["C", 0.6667, 0.6667, 0.2344], ["C", 0.8333, 0.0, 0.2344], ["C", 0.6667, 0.1667, 0.2344], ["C", 0.8333, 0.5, 0.2344], ["C", 0.0, 0.8333, 0.2344], ["C", 0.0, 0.3333, 0.2344], ["H", 0.1667, 0.6667, 0.2578], ["H", 0.3333, 0.0, 0.2578], ["H", 0.1667, 0.1667, 0.2578], ["H", 0.3333, 0.5, 0.2578], ["H", 0.5, 0.8333, 0.2578], ["H", 0.5, 0.3333, 0.2578], ["H", 0.6667, 0.6667, 0.2578], ["H", 0.8333, 0.0, 0.2578], ["H", 0.6667, 0.1667, 0.2578], ["H", 0.8333, 0.5, 0.2578], ["H", 0.0, 0.8333, 0.2578], ["H", 0.0, 0.3333, 0.2578], ["O", 0.0484, 0.5083, 0.8287], ["O", 0.8767, 0.0057, 0.8516], ["O", 0.1376, 0.2058, 0.9118], ["Al", 0.7122, 0.0065, 0.8361], ["Ge", 0.8238, 0.5018, 0.9454], ["Al", 0.863, 0.6035, 0.8706], ["Al", 0.2537, 0.7022, 0.936], ["O", 0.2103, 0.8244, 0.9611], ["O", 0.8586, 0.3846, 0.7844], ["O", 0.0966, 0.7159, 0.6878], ["Ge", 0.9507, 0.7994, 0.7561], ["Al", 0.9766, 0.1931, 0.8584], ["O", 0.1402, 0.1257, 0.7892], ["Al", 0.231, 0.6653, 0.6976], ["O", 0.4683, 0.6798, 0.6818], ["O", 0.352, 0.8383, 0.6785], ["O", 0.061, 0.4591, 0.7301], ["Al", 0.6878, 0.3306, 0.7649], ["Al", 0.1767, 0.4566, 0.8225], ["O", 0.1619, 0.2366, 0.6869], ["O", 0.8514, 0.2155, 0.8361], ["O", 0.0744, 0.2111, 0.7349], ["O", 0.5774, 0.1564, 0.7765], ["O", 0.4002, 0.0495, 0.866], ["O", 0.6389, 0.4586, 0.7786], ["Al", 0.206, 0.002, 0.7756], ["O", 0.5835, 0.6821, 0.9138], ["O", 0.349, 0.1417, 0.8137], ["O", 0.8376, 0.4244, 0.8678], ["O", 0.3377, 0.7184, 0.7296], ["O", 0.0171, 0.0399, 0.6358], ["O", 0.5692, 0.8187, 0.8454], ["Al", 0.5336, 0.7845, 0.7173], ["O", 0.4962, 0.9785, 0.6354], ["Al", 0.4044, 0.8044, 0.8283], ["Al", 0.8165, 0.0603, 0.6762], ["O", 0.0054, 0.9977, 0.9612], ["O", 0.789, 0.3309, 0.9245], ["O", 0.3603, 0.3913, 0.7632], ["Ge", 0.2032, 0.1563, 0.8267], ["O", 0.7743, 0.7116, 0.8681], ["O", 0.6471, 0.5249, 0.6912], ["Al", 0.2115, 0.9119, 0.8677], ["Al", 0.5238, 0.667, 0.9488], ["O", 0.1528, 0.2865, 0.8395], ["Al", 0.344, 0.5237, 0.6579], ["O", 0.6595, 0.8225, 0.9655], ["O", 0.5849, 0.6807, 0.7407], ["O", 0.1475, 0.3403, 0.9628], ["Al", 0.1226, 0.3552, 0.9256], ["Ge", 0.0267, 0.4615, 0.7665], ["Al", 0.3428, 0.0053, 0.9417], ["O", 0.4247, 0.8106, 0.7889], ["O", 0.1976, 0.4969, 0.6829], ["O", 0.6344, 0.9447, 0.6876], ["O", 0.2142, 0.3473, 0.636], ["Ge", 0.5066, 0.8422, 0.6582], ["O", 0.5001, 0.0206, 0.9666], ["O", 0.7174, 0.3484, 0.7289], ["O", 0.9737, 0.2795, 0.891], ["Al", 0.8481, 0.3352, 0.6583], ["Ge", 0.0846, 0.036, 0.9263], ["O", 0.673, 0.3458, 0.9665], ["O", 0.816, 0.6449, 0.9643], ["Al", 0.7565, 0.7238, 0.908], ["O", 0.3178, 0.9475, 0.7613], ["O", 0.5056, 0.502, 0.6376], ["O", 0.5932, 0.6706, 0.7954], ["Al", 0.5291, 0.6431, 0.8328], ["O", 0.1039, 0.9685, 0.7399], ["Al", 0.0653, 0.686, 0.8162], ["Al", 0.9835, 0.6344, 0.6565], ["Al", 0.6625, 0.4791, 0.8174], ["Al", 0.7764, 0.5072, 0.711], ["O", 0.1265, 0.019, 0.853], ["O", 0.897, 0.6457, 0.7365], ["O", 0.3624, 0.6766, 0.963], ["O", 0.3129, 0.1285, 0.9634], ["O", 0.1368, 0.8069, 0.6365], ["O", 0.5153, 0.1364, 0.922], ["Al", 0.2216, 0.8894, 0.6713], ["Al", 0.6757, 0.8246, 0.7704], ["O", 0.6521, 0.311, 0.8271], ["Ge", 0.0774, 0.0688, 0.7097], ["O", 0.1185, 0.3827, 0.7861], ["O", 0.6805, 0.3479, 0.6372], ["O", 0.4962, 0.5077, 0.965], ["O", 0.8187, 0.1687, 0.638], ["Al", 0.0764, 0.3355, 0.7042], ["O", 0.8526, 0.8765, 0.7646], ["O", 0.9914, 0.4909, 0.6353], ["O", 0.2383, 0.808, 0.8355], ["O", 0.8199, 0.59, 0.9112], ["O", 0.5355, 0.4875, 0.8388], ["O", 0.056, 0.8293, 0.7904], ["O", 0.3429, 0.604, 0.8296], ["O", 0.0294, 0.7695, 0.8674], ["Al", 0.6615, 0.4987, 0.6552], ["O", 0.7181, 0.9769, 0.7966], ["O", 0.1808, 0.0214, 0.6826], ["O", 0.1777, 0.5363, 0.9179], ["O", 0.3521, 0.6649, 0.6341], ["O", 0.9021, 0.2493, 0.6865], ["O", 0.7971, 0.1615, 0.964], ["O", 0.6091, 0.9234, 0.747], ["Al", 0.2954, 0.7778, 0.7617], ["O", 0.5389, 0.0101, 0.8245], ["Al", 0.9363, 0.8876, 0.8665], ["Al", 0.4943, 0.0179, 0.8945], ["Al", 0.1803, 0.2803, 0.7662], ["Ge", 0.8084, 0.2791, 0.8901], ["O", 0.1291, 0.6436, 0.7789], ["Al", 0.653, 0.1806, 0.9493], ["Ge", 0.5746, 0.9966, 0.7802], ["O", 0.3603, 0.8577, 0.9125], ["O", 0.8321, 0.6453, 0.6371], ["O", 0.9034, 0.9833, 0.6956], ["O", 0.859, 0.5799, 0.8258], ["O", 0.8586, 0.4838, 0.6786], ["O", 0.2045, 0.9792, 0.9122], ["O", 0.6753, 0.0981, 0.8804], ["Al", 0.4948, 0.143, 0.8325], ["Al", 0.1824, 0.16, 0.6541], ["O", 0.326, 0.1591, 0.6355], ["Al", 0.8511, 0.3826, 0.8279], ["Al", 0.5311, 0.5361, 0.7658], ["O", 0.9817, 0.5173, 0.9632], ["O", 0.9213, 0.9054, 0.9057], ["O", 0.6556, 0.8443, 0.6363]]}, "definitions": "The barrier for holes is the channel's valence edge less the insulator's, and that for electrons is the insulator's conduction edge less the channel's. By our own rule, the glass's valence edge passes over one filled level for every 20 anions, which in oxides usually puts it 0.2 to 0.7 eV under the highest, and with nitrogen can put it further. Its conduction edge passes over up to as many empty levels that are spread over fewer than ten atoms.", "run_times": ["r²SCAN and HSE06 on the channel's crystal (8 atoms): 8 s on 16 vCPUs (Intel Xeon).", "melt, quench and vibrations of the glass with PET-MAD, 6 runs (117 atoms): 2,836 to 7,201 s each on 4 vCPUs (AMD EPYC).", "r²SCAN relaxation of the glass in the DFT code, 6 runs (117 atoms): 116 to 403 s each on 16 vCPUs (AMD EPYC, Intel Xeon).", "levels of the glass in the DFT code, once with HSE06 and twice with dielectric-dependent PBE0, 6 runs (117 atoms): 180 to 620 s each on 16 vCPUs (AMD EPYC, Intel Xeon).", "melt and quench of the insulator on the channel with PET-MAD, 10 runs (297 atoms): 915 to 1,976 s each on 16 vCPUs (AMD EPYC, Intel Xeon).", "r²SCAN relaxation of the stack in the DFT code, 10 runs (393 atoms): 153 to 537 s each on 16 vCPUs (AMD EPYC, Intel Xeon)."]}